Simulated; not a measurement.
{"material": "amorphous Hf₇₆Sr₂₄ oxynitride with 16% N", "family": "amorphous high-κ oxides", "design": {"base": "Hf", "second": "Sr", "second_percent": 24, "third": null, "third_percent": 0, "fourth": null, "fourth_percent": 0, "nitrogen": 16}, "nominal_atomic_percent": {"Hf": 28.9, "N": 9.92, "O": 52.06, "Sr": 9.13}, "method": "One cell of this glass, which learned potentials quenched from the melt and DFT then relaxed. One cell's values scatter about the glass's. Springs kept the hot anions from pairing. So fast a quench leaves more disorder than a real glass has, and the composition may really crystallise or unmix. VASP then calculated the cells in r²SCAN+rVV10 at one k-point, without spin. A cell counts as relaxed if no force is over 0.15 eV/Å. A learned potential proposes how the ions follow a strain or a field, and directions in which it slides are pinned. That can leave one cell's modulus a fifth too high. The moduli are Voigt's averages, an upper bound. Neighbours are counted within 1.32 times the cation's usual distance to its three nearest anions, and their means are over the cations. The mean bond length averages each kind of bond's median. The formation energy is from the elements' crystals and molecules, whose runs had their own cutoff and k-meshes, with no correction. The electrons' responses are plain r²SCAN's. The spectrum is of independent electrons on a finer mesh, with the empty bands raised by HSE06's shift. Tauc's line is fitted where α is 30,000 to 200,000 per cm, and no gap is given where it ends well below the cells' lowest transitions. The index is at 633 nm, from ε∞ in a finite field, with that spectrum's dispersion.", "check_against_measurements": {"summary": "Against measurements on dense films and bulk glasses of oxides and oxynitrides, this method's mean error, and its root-mean-square error in a change, were: density 1% low and 5% (45 cases); Young's modulus 18% low and 21% (29 cases); index 1% high and 3% (34 cases); dielectric constant κ 3% low and 37% (76 cases); Tauc gap 13% low and 23% (31 cases, and 1 with no value). Over amorphous materials of all sorts, they were 1% high and 2% for 50 bond lengths, and 1% high and 13% for 53 coordination numbers. No formation energy or thermal conductivity was compared.", "properties": {"density": {"bar": "met", "least_change_taken_as_resolved": "12%"}, "Young's modulus": {"bar": "missed, with an error in a change of 21% (23% among films), against a bar of 11% and 64% for predicting no change", "least_change_taken_as_resolved": "26%"}, "refractive index": {"bar": "missed, with an error in a change of 4.1% among films, against a bar of 3.5% and 19% for predicting no change", "least_change_taken_as_resolved": "7%"}, "dielectric constant κ": {"bar": "missed, with an error in a change of 37% (45% among films), against a bar of 15% and 90% for predicting no change", "least_change_taken_as_resolved": "57%"}, "Tauc gap": {"bar": "missed, with an error in a change of 23%, against a bar of 9% and 39% for predicting no change", "least_change_taken_as_resolved": "26%"}, "mean bond length": {"bar": "missed, with an error in a change of 2.7% among films, against a bar of 2% and 22% for predicting no change", "least_change_taken_as_resolved": "4%"}, "mean coordination number": {"bar": "missed, with an error in a change of 13% (15% among films), against a bar of 10% and 69% for predicting no change", "least_change_taken_as_resolved": "17%"}}}, "atoms_in_the_cell": {"Hf": 29, "N": 10, "O": 52, "Sr": 9}, "density_g_per_cm3": 8.074, "youngs_modulus_gpa": 116.93, "mean_coordination": 6.0, "mean_bond_length_angstrom": 2.22, "formation_energy_ev_per_atom": -3.282, "static_dielectric_constant": 17.108, "refractive_index": 2.081, "tauc_gap_ev": 4.041, "bulk_modulus_gpa": 103.283, "shear_modulus_gpa": 44.585, "electronic_dielectric_constant": 4.164, "hse06_gap_between_levels_at_gamma_ev": 4.112, "failures": [], "structure_from_the_learned_potential": {"cubic_cell_side_angstrom": 11.28, "positions_angstrom": {"Hf": [[4.093, 8.763, 6.137], [1.612, 11.173, 5.079], [5.454, 4.666, 1.385], [7.008, 7.778, 0.437], [7.347, 1.822, 7.074], [1.683, 5.132, 6.024], [6.136, 1.622, 2.19], [11.252, 2.467, 2.832], [6.193, 2.485, 10.053], [3.24, 4.612, 9.886], [10.721, 5.465, 3.525], [5.841, 10.676, 11.224], [1.561, 6.831, 8.706], [0.679, 10.925, 1.734], [5.195, 0.688, 5.084], [10.126, 4.31, 7.834], [10.4, 1.792, 5.774], [3.009, 3.116, 3.816], [8.988, 0.094, 0.388], [7.688, 3.763, 4.373], [3.235, 1.517, 0.44], [4.672, 0.093, 8.222], [4.075, 6.287, 4.217], [10.357, 8.329, 1.296], [4.98, 4.076, 7.166], [1.772, 2.382, 7.495], [1.391, 7.986, 4.113], [7.427, 5.314, 9.031], [5.224, 7.824, 8.906]], "N": [[11.198, 7.274, 2.704], [7.183, 1.1, 0.401], [3.704, 10.537, 5.133], [2.787, 7.095, 5.826], [2.681, 4.385, 7.776], [2.954, 7.376, 3.018], [6.951, 3.484, 2.538], [11.27, 0.781, 4.031], [6.875, 3.474, 8.223], [6.927, 7.22, 9.843]], "O": [[1.73, 10.01, 3.142], [0.695, 9.184, 0.575], [3.417, 7.074, 9.397], [2.015, 1.997, 2.243], [8.993, 0.58, 6.577], [1.147, 4.135, 3.877], [4.609, 1.97, 3.57], [0.311, 3.502, 6.258], [0.867, 9.368, 5.56], [5.734, 9.849, 9.388], [3.683, 9.582, 7.935], [7.088, 1.924, 5.038], [1.769, 0.214, 0.154], [6.534, 6.318, 1.705], [10.588, 1.354, 1.209], [4.099, 4.662, 2.865], [9.349, 4.481, 9.707], [6.16, 11.045, 6.639], [9.93, 10.192, 1.963], [8.727, 5.849, 7.53], [3.523, 4.481, 5.317], [4.928, 2.728, 0.792], [5.032, 1.975, 6.795], [6.208, 4.649, 5.481], [5.198, 8.819, 0.605], [9.701, 10.982, 9.969], [4.565, 3.3, 9.213], [5.267, 7.837, 4.56], [4.627, 0.826, 10.211], [9.73, 2.976, 4.077], [8.998, 3.152, 6.599], [0.6, 0.718, 6.735], [4.133, 5.499, 0.138], [8.975, 7.166, 0.591], [2.388, 3.074, 10.801], [10.734, 4.251, 1.851], [6.342, 11.233, 3.469], [8.607, 8.895, 5.964], [0.286, 5.766, 7.569], [0.3, 6.411, 5.096], [1.366, 5.691, 10.305], [2.802, 0.917, 8.323], [4.586, 0.191, 1.383], [2.492, 1.916, 5.396], [5.509, 5.783, 8.129], [6.76, 4.31, 10.849], [6.783, 0.905, 8.833], [7.706, 9.739, 0.44], [0.14, 2.756, 8.646], [0.518, 8.412, 8.796], [8.804, 5.521, 4.004], [5.804, 8.246, 7.099]], "Sr": [[10.499, 7.901, 6.758], [0.079, 3.533, 10.867], [7.926, 9.971, 8.078], [4.393, 9.519, 2.858], [0.819, 10.746, 9.193], [7.299, 6.937, 5.686], [8.548, 10.589, 4.439], [8.578, 4.812, 1.022], [2.623, 7.362, 0.613]]}}, "structure_relaxed_by_dft": {"cubic_cell_side_angstrom": 11.257, "positions_angstrom": {"Hf": [[4.108, 8.742, 6.133], [1.615, 11.136, 5.065], [5.444, 4.661, 1.374], [6.988, 7.765, 0.454], [7.326, 1.822, 7.06], [1.689, 5.127, 5.999], [6.129, 1.622, 2.196], [11.224, 2.479, 2.818], [6.179, 2.488, 10.029], [3.219, 4.617, 9.866], [10.705, 5.473, 3.505], [5.829, 10.654, 11.202], [1.515, 6.816, 8.72], [0.688, 10.93, 1.743], [5.172, 0.701, 5.076], [10.113, 4.306, 7.804], [10.375, 1.791, 5.76], [2.999, 3.108, 3.796], [8.966, 0.104, 0.408], [7.68, 3.765, 4.383], [3.235, 1.51, 0.43], [4.671, 0.075, 8.209], [4.098, 6.261, 4.221], [10.35, 8.323, 1.274], [4.955, 4.077, 7.169], [1.784, 2.362, 7.467], [1.408, 7.977, 4.097], [7.426, 5.312, 9.017], [5.202, 7.802, 8.896]], "N": [[11.193, 7.287, 2.698], [7.167, 1.11, 0.389], [3.699, 10.5, 5.127], [2.804, 7.06, 5.803], [2.674, 4.373, 7.757], [2.976, 7.352, 3.012], [6.951, 3.48, 2.53], [11.245, 0.775, 4.01], [6.853, 3.478, 8.207], [6.917, 7.216, 9.832]], "O": [[1.754, 10.003, 3.14], [0.721, 9.177, 0.57], [3.385, 7.03, 9.368], [2.002, 1.963, 2.242], [8.966, 0.578, 6.555], [1.137, 4.113, 3.862], [4.579, 1.945, 3.545], [0.311, 3.492, 6.24], [0.879, 9.341, 5.566], [5.732, 9.834, 9.362], [3.68, 9.512, 7.953], [7.053, 1.921, 5.015], [1.752, 0.233, 0.132], [6.508, 6.315, 1.745], [10.558, 1.365, 1.192], [4.077, 4.637, 2.853], [9.327, 4.459, 9.677], [6.127, 11.015, 6.625], [9.926, 10.174, 1.976], [8.721, 5.842, 7.506], [3.515, 4.454, 5.304], [4.931, 2.72, 0.79], [5.019, 1.979, 6.79], [6.188, 4.664, 5.468], [5.157, 8.785, 0.571], [9.665, 10.945, 9.963], [4.548, 3.308, 9.207], [5.274, 7.826, 4.563], [4.615, 0.827, 10.19], [9.693, 2.954, 4.067], [8.966, 3.154, 6.572], [0.599, 0.714, 6.712], [4.127, 5.501, 0.138], [8.953, 7.15, 0.6], [2.381, 3.074, 10.79], [10.719, 4.256, 1.836], [6.324, 11.198, 3.473], [8.597, 8.886, 5.935], [0.288, 5.758, 7.54], [0.309, 6.402, 5.078], [1.327, 5.67, 10.312], [2.8, 0.892, 8.303], [4.58, 0.183, 1.384], [2.511, 1.905, 5.398], [5.48, 5.785, 8.127], [6.752, 4.313, 10.835], [6.762, 0.904, 8.809], [7.673, 9.723, 0.485], [0.128, 2.731, 8.608], [0.461, 8.394, 8.798], [8.787, 5.516, 3.99], [5.828, 8.233, 7.101]], "Sr": [[10.476, 7.881, 6.731], [0.062, 3.476, 10.833], [7.904, 9.936, 8.044], [4.406, 9.496, 2.855], [0.795, 10.734, 9.17], [7.296, 6.933, 5.671], [8.55, 10.582, 4.407], [8.564, 4.81, 1.03], [2.64, 7.376, 0.61]]}}, "run_times": ["melt and quench on the learned potential PET-MAD-S 1.6 (with VASP's single points, to correct its pressure), 6 runs (100 to 102 atoms): 6,503 to 7,835 s each on 4 vCPUs (AMD EPYC).", "r²SCAN+rVV10 relaxation in VASP, 6 runs (100 to 102 atoms): 421 to 4,769 s each on 16 vCPUs (AMD EPYC).", "r²SCAN response to a field in VASP, 4 runs (100 atoms): 1,200 to 2,037 s each on 16 vCPUs (AMD EPYC, Intel Xeon).", "r²SCAN+rVV10 force constants in VASP, 4 runs (100 atoms): 625 to 985 s each on 16 vCPUs (AMD EPYC, Intel Xeon).", "r²SCAN+rVV10 elastic constants in VASP, 6 runs (100 to 102 atoms): 1,137 to 3,407 s each on 16 vCPUs (AMD EPYC, Intel Xeon).", "HSE06 levels in VASP, 4 runs (100 atoms): 271 to 438 s each on 16 vCPUs (AMD EPYC).", "r²SCAN optical spectrum in VASP, 4 runs (100 atoms): 853 to 1,077 s each on 16 vCPUs (AMD EPYC)."]}